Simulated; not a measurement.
{"formula": "Rb2K6Au2O", "space_group": "P-31m", "property": "relaxed structure and formation energy", "method": {"name": "r²SCAN", "program": "our DFT code", "known_error": "On alloys and other crystals with few anions or none in our tests, it missed measured formation enthalpies by 0.05 eV per atom and volumes by 1.5% on average. Its competing phases and elements may have used any of our builds. Put on one zero, their energies agreed within 0.13 meV per atom in nine of ten, but about one magnetic run in fifty ended in another state."}, "notes": ["The values with spin–orbit coupling rest on a further run, with no atom moved. All the others leave it out. In our tests on six compounds, our DFT code and VASP differed by 0.01 eV per atom on average in the coupling's effect on the formation energy.", "The hull is built from a list of measured and predicted phases of these elements, in the same method. Most of those were relaxed by a learned potential and then loosely by DFT, which in a few left the potential's cell as it was.", "In our tests the cohesive energies of 22 transition metals missed by 0.4 eV per atom on average, and a compound carries its elements' errors in proportion.", "The states at the Fermi level are averaged over about 0.1 eV.", "The formation energy is relative to bcc Rb, bcc K, fcc Au and O₂ molecules.", "Our list of phases has no other structure of this formula, so none was compared."], "values": {"formation_energy_eV_per_atom": -0.393, "energy_above_hull_meV_per_atom": 58, "cohesive_energy_eV_per_atom": 1.87, "band_gap_eV": 0.0, "states_at_fermi_level_per_eV_per_atom": 0.46, "unenhanced_sommerfeld_coefficient_mJ_per_K2_per_mol_of_atoms": 1.09, "density_g_per_cm3": 2.64, "volume_Å3_per_atom": 46.7, "magnetic_order": "none", "formation_energy_with_spin_orbit_eV_per_atom": -0.374, "band_gap_with_spin_orbit_eV": 0.0, "states_at_fermi_level_with_spin_orbit_per_eV_per_atom": 0.49, "dimensions_of_bonding": 3, "is_polar": false, "nearest_neighbours_Å": {"K–O": 2.61, "K–Au": 3.43, "Rb–Au": 4.19}, "neighbours": {"Rb": "2 Au at 4.19 Å, 6 K at 4.22 Å and 3 Rb at 4.86 Å", "K": "1 O at 2.61 Å, 2 Au at 3.43 Å, 4 K (2 at 3.54 and 2 at 3.83 Å) and 2 Rb at 4.22 Å", "Au": "6 K at 3.43 Å and 2 Rb at 4.19 Å", "O": "6 K at 2.61 Å [OK₆ octahedron, angles 85 to 95°]"}, "lowest_mixture_of_other_formulas": [{"formula": "K5Au3", "space_group": "P4/ncc", "share_of_atoms": 0.485, "formation_energy_eV_per_atom": -0.272, "structure_is_from": "Alexandria"}, {"formula": "K2O", "space_group": "Fm-3m", "share_of_atoms": 0.273, "formation_energy_eV_per_atom": -1.167, "structure_is_from": "the Materials Project"}, {"formula": "Rb", "share_of_atoms": 0.182}, {"formula": "K", "share_of_atoms": 0.061}], "energy_above_that_mixture_meV_per_atom": 58}, "structure": {"cell": {"a": 8.411, "c": 8.383}, "sites": [["Rb", "2c", "1/3", "2/3", 0], ["K", "6k", 0.2629, 0, 0.3353], ["Au", "2d", "1/3", "2/3", 0.5], ["O", "1b", 0, 0, 0.5]], "relaxed_in": "r²SCAN", "before_relaxation": {"source": "a calculated one from the Alexandria database", "space_group": "C2/m", "cell": {"a": 8.428, "b": 14.83, "c": 8.59, "beta": 90.86}, "sites": [["Rb", "4g", 0, 0.3344, 0], ["K", "4i", 0.2696, 0, 0.66], ["K", "8j", 0.1266, 0.1308, 0.332], ["Au", "4h", 0, 0.3314, 0.5], ["O", "2c", 0, 0, 0.5]]}}, "notes_on_the_results": {"notes": ["DFT reaches this structure both by itself and after a learned potential has taken the relaxation's first steps. No distortion of lower symmetry was looked for, except any that an order of spins or orbitals brings, so the crystal may be unstable against one.", "The crystal's relaxation began in space group C2/m with 11 atoms in the primitive cell, and ended within 0.03 Å of the higher symmetry of space group P-31m.", "No moments survive from a start with parallel spins. The first, coarse run had moments, which died in the relaxation."]}, "run_times": {"relaxation_and_ground_state": ["The learned potential PET-MAD, first guess at the structure, which DFT may not use (11 atoms): 20 s on 4 vCPUs (Intel Xeon).", "Our DFT code, r²SCAN single point, 4 runs (11 atoms): from 27 s (72 k-points, light settings) to 76 s (3×3×3 k-mesh, spin-polarised) on 4 vCPUs (Intel Xeon), summing to 3.0 min.", "Our DFT code, r²SCAN single point, 2 runs (11 atoms, 72 k-points, spin-polarised, light settings): 16 to 25 s each on 16 vCPUs (Intel Xeon).", "Our DFT code, r²SCAN relaxation, 8 runs (11 atoms): from 8 s (180 k-points, 2 steps) to 8.0 min (72 k-points, spin-polarised, 20 steps) on 16 vCPUs, summing to 14 min.", "Our DFT code, r²SCAN single point with band energies (11 atoms, 90 k-points, bands at 150 k-points): 29 s on 16 vCPUs (Intel Xeon).", "Our DFT code, r²SCAN single point with density of states (11 atoms, 36 k-points, 288-point k-mesh for the density of states): 21 s on 16 vCPUs (Intel Xeon).", "Our DFT code, r²SCAN+SOC single point with density of states (11 atoms, 36 k-points, 288-point k-mesh for the density of states): 55 s on 16 vCPUs (Intel Xeon).", "Together these used 4.5 vCPU-hours."]}}